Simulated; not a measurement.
{"formula": "Ba4GeBr3", "space_group": "P2/c", "property": "plasma frequency and Fermi velocity", "method": {"name": "r²SCAN+rVV10", "program": "The DFT code and BoltzTraP2 26.3.1", "known_error": "In our tests on 28 metals, its plasma frequencies missed the measured ones by 13% in the median and were mostly too high, most of all in the magnets Fe and FeSn, at 1.7 and 2.6 times the measured."}, "notes": ["BoltzTraP2 interpolated the bands from 780 irreducible k-points. The sums over the Fermi surface are at 300 K, without spin–orbit coupling. The plasma frequency is Drude's, unscreened. All electrons are taken to have one mean free path λ, which isn't calculated. Correlations that make electrons heavier are left out."], "structure": {"cell": {"a": 8.135, "b": 9.47, "c": 8.254, "beta": 109.37}, "sites": [["Ba", "4g", 0.2338, 0.1119, 0.0018], ["Ba", "4g", 0.239, 0.367, 0.4862], ["Ge", "2e", 0, 0.136, 0.25], ["Br", "2e", 0, 0.6262, 0.25], ["Br", "2f", 0.5, 0.3781, 0.25], ["Br", "2f", 0.5, 0.864, 0.25]], "relaxed_in": "r²SCAN+rVV10", "starting_structure": "a calculated one from the Alexandria database"}, "values": {"plasma_frequency_eV": 2.52, "rms_fermi_velocity_1e5_m_per_s": 5.14, "resistivity_times_mean_free_path_1e-16_ohm_m2": 40.7, "lowest_plasma_frequency_eV": 2.33, "highest_plasma_frequency_eV": 2.72, "resistivity_times_mean_free_path_along_best_axis_1e-16_ohm_m2": 35.1, "resistivity_times_mean_free_path_along_worst_axis_1e-16_ohm_m2": 46.8}, "ground_state": {"method": "r²SCAN+rVV10", "program": "dft", "energy_above_hull_meV_per_atom": 0, "magnetic_order": "none"}, "notes_on_the_results": {"notes": ["The plasma frequency is 2.72 eV at 4° from [101], 2.50 along b and 2.33 at 3° from [10−1], with a root mean square of 2.52. On their own k-mesh, these sums have 0.35 states per eV and atom at the Fermi level.", "The resistivity times λ is 35.1 × 10⁻¹⁶ Ω m² at 3° from [101], 41.9 along b and 46.8 at 2° from [10−1], with a harmonic mean of 40.7."]}, "run_times": {"this_property": ["r²SCAN+rVV10 single point with band energies, 7 runs (16 atoms, 72 k-points): from 12 s (bands at 46 k-points) to 73 s (bands at 780 k-points) on 16 vCPUs (AMD EPYC), summing to 4.2 min.", "BoltzTraP2, band interpolation and Boltzmann transport, 4 runs (16 atoms, 5 bands): from 2 s (46 irreducible k-points) to 4 s (780 irreducible k-points) on 4 vCPUs (Intel Xeon), summing to 10 s.", "Together these used 69 vCPU-minutes."]}}